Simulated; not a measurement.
{"formula": "Mg5Rh6In", "space_group": "Immm", "property": "plasma frequency and Fermi velocity", "method": {"name": "r²SCAN", "program": "The DFT code and BoltzTraP2 26.3.1", "known_error": "In our tests on 28 metals, its plasma frequencies missed the measured ones by 13% in the median and were mostly too high, most of all in the magnets Fe and FeSn, at 1.7 and 2.6 times the measured."}, "notes": ["BoltzTraP2 interpolated the bands from 4232 irreducible k-points. The sums over the Fermi surface are at 300 K, without spin–orbit coupling. The plasma frequency is Drude's, unscreened. All electrons are taken to have one mean free path λ, which isn't calculated. Correlations that make electrons heavier are left out."], "values": {"plasma_frequency_eV": 6.09, "rms_fermi_velocity_1e5_m_per_s": 7.0, "resistivity_times_mean_free_path_1e-16_ohm_m2": 9.62, "lowest_plasma_frequency_eV": 6.07, "highest_plasma_frequency_eV": 6.12, "resistivity_times_mean_free_path_along_best_axis_1e-16_ohm_m2": 9.42, "resistivity_times_mean_free_path_along_worst_axis_1e-16_ohm_m2": 9.86}, "structure": {"cell": {"a": 4.399, "b": 6.222, "c": 13.195}, "sites": [["Mg", "2a", 0, 0, 0], ["Mg", "4i", 0, 0, 0.3331], ["Mg", "4j", 0.5, 0, 0.1673], ["Rh", "4h", 0, 0.254, 0.5], ["Rh", "8l", 0, 0.248, 0.1676], ["In", "2d", 0.5, 0, 0.5]], "relaxed_in": "r²SCAN", "starting_structure": "a calculated one from the Alexandria database"}, "ground_state": {"method": "r²SCAN", "program": "dft", "energy_above_hull_meV_per_atom": 0, "magnetic_order": "none"}, "notes_on_the_results": {"notes": ["The plasma frequency is 6.12 eV along b, 6.08 along a and 6.07 along c, with a root mean square of 6.09. On their own k-mesh, these sums have 0.44 states per eV and atom at the Fermi level.", "The resistivity times λ is 9.42 × 10⁻¹⁶ Ω m² along b, 9.60 along a and 9.86 along c, with a harmonic mean of 9.62."]}, "run_times": {"this_property": ["r²SCAN single point with band energies, 13 runs (12 atoms, 243 k-points): from 9 s (bands at 77 k-points) to 34 s (bands at 1,058 k-points) on 16 vCPUs (AMD EPYC), summing to 4.7 min.", "BoltzTraP2, band interpolation and Boltzmann transport, 4 runs (12 atoms, 8 bands): from 8 s (77 irreducible k-points) to 20 s (1,331 irreducible k-points) on 4 vCPUs (AMD EPYC), summing to 52 s.", "BoltzTraP2, band interpolation and Boltzmann transport (12 atoms, 8 bands, 4,232 irreducible k-points): 58 s on 32 vCPUs (AMD EPYC).", "Together these used 1.8 vCPU-hours."]}}